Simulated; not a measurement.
{"formula": "CuMnPu2O8", "space_group": "Cmmm", "property": "electric field gradients and quadrupole couplings", "method": {"name": "r²SCAN+U (U = 1.7 eV on Mn and 1 eV on Pu)", "program": "dft", "known_error": "In our tests on 74 crystals, none a known magnet or with a U, 83 quadrupole couplings lay typically 10% from the measured ones, but small ones can be far off, and in four salts with nearly degenerate d orbitals Fe's Mössbauer splittings were mostly 1.6 to 3 times too large."}, "notes": ["The gradients are for atoms at rest. Vzz is the tensor's principal value of largest size. A coupling is the size of eQVzz/h, for the isotope's tabulated quadrupole moment Q (Stone, IAEA, INDC(NDS)-0833, 2021). A site's number counts its element's sites in the structure's order.", "Spin–orbit coupling is left out, which can move the gradients at and beside Pu. In our tests it moved some heavy elements' by next to nothing, and Bi's in Bi₂Se₃ by over half.", "The gradients are those of the magnetic state, whose order, uneven filling of the orbitals or slight distortion can give a site a gradient or an asymmetry that the structure's symmetry forbids. Where it makes a site's atoms differ, the largest is given. An NQR line leaves out the hyperfine field of that order, which would split it.", "The remaining notes are on the crystal's structure and ground state.", "r²SCAN binds monovalent Cu in oxides too weakly against divalent Cu and the metal, by about 0.1 eV for each Cu atom in our test against measurement. So it makes Cu₂O unstable against CuO and Cu, though the real one is stable.", "The ground state's two gaps alone don't show whether spin–orbit coupling has inverted the bands.", "r²SCAN+U can choose the wrong magnetic order, or give one to a crystal that really has none."], "caution": "Some of these results are doubtful; see the notes after them.", "structure": {"cell": {"a": 6.391, "b": 6.572, "c": 6.881}, "sites": [["Cu", "2a", 0, 0, 0], ["Mn", "2d", 0, 0, 0.5], ["Pu", "4l", 0, 0.5, 0.2513], ["O", "4g", 0.2951, 0, 0], ["O", "4h", 0.2915, 0, 0.5], ["O", "8n", 0, 0.1856, 0.2719]], "relaxed_in": "r²SCAN+U (U = 1.7 eV on Mn and 1 eV on Pu)", "starting_structure": "a calculated one from the Alexandria database"}, "values": {"sites": {"Cu": {"Vzz_1e21_V_per_m2": -7.92, "asymmetry": 0.98, "isotope": "63Cu", "quadrupole_coupling_size_MHz": 42.1, "highest_NQR_line_MHz": 24.2}, "Mn": {"Vzz_1e21_V_per_m2": -3.61, "asymmetry": 0.47, "isotope": "55Mn", "quadrupole_coupling_size_MHz": 28.8, "highest_NQR_line_MHz": 8.32}, "Pu": {"Vzz_1e21_V_per_m2": null}, "O1": {"Vzz_1e21_V_per_m2": -5.41, "asymmetry": 0.8, "isotope": "17O", "quadrupole_coupling_size_MHz": 3.35, "highest_NQR_line_MHz": 0.915}, "O2": {"Vzz_1e21_V_per_m2": -5.98, "asymmetry": 0.94, "isotope": "17O", "quadrupole_coupling_size_MHz": 3.7, "highest_NQR_line_MHz": 0.99}, "O3": {"Vzz_1e21_V_per_m2": -7.3, "asymmetry": 0.78, "isotope": "17O", "quadrupole_coupling_size_MHz": 4.52, "highest_NQR_line_MHz": 1.24}}}, "ground_state": {"method": "r²SCAN+U", "program": "dft", "energy_above_hull_meV_per_atom": 177, "magnetic_order": "ferrimagnetic"}, "notes_on_the_results": {"notes": ["In 10²¹ V/m², Vzz comes out as −48.9 (asymmetry 0.89) at Pu. That isn't given as a value, since the f shell may be partly filled, and this calculation can't be relied on for which of its orbitals are filled.", "By Löwdin's projections, Cu's d orbitals hold 9.22 electrons, and dxy + dx²−y² − (dxz + dyz)/2 − dz² is −0.40, with z along the axis of Vzz. These counts move charge from anions to cations, so they compare only between sites with like neighbours, and to about 0.03 electron. A positive imbalance makes Vzz more positive, but uneven p orbitals, which aren't counted, often outweigh it.", "Where the asymmetry is near 1, Vzz's sign and axis say little.", "The remaining notes are on the crystal's structure and ground state.", "The ground state's moments on plutonium are the spins alone, without the orbital moments that spin–orbit coupling brings. The real moments on plutonium, and their order, may be quite different, or they may vanish.", "The gap depends on the magnetic order: on the k-points of the final runs in r²SCAN+U, an order with opposed spins at +19.0 meV per Cu or Mn or Pu atom has a gap about 0.4 eV wider than the given order's.", "An order of the f orbitals strains the crystal by up to 1.1% and shifts atoms by up to 0.09 Å, which is averaged out in the structure that is given.", "The electrons with a U may settle in several states, and this is the lowest that a search found in this cell. An order of f orbitals can distort a crystal far more here than it really does.", "The crystal has moments on Cu, which has no U, and in our tests on such compounds so narrow a gap in r²SCAN+U was typically a seventh of HSE06's."]}, "run_times": {"this_property": ["r²SCAN+U single point with electric field gradients (12 atoms, 256 k-points, spin-polarised): 62 s on 16 vCPUs (Intel Xeon).", "r²SCAN+U single point (12 atoms, 256 k-points, spin-polarised): 44 s on 16 vCPUs (Intel Xeon).", "Together these used 28 vCPU-minutes."]}}